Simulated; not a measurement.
{"step": "Rh(CF3C(O)CC(CF3)O)(CO)2* → Rh(CO)2* + CF3C(O)CC(CF3)O*", "face": "Rh(211)", "about": "Part of a network of reactions for the thermal atomic layer deposition of Rh on itself. The slab was cut from the crystal at rev-vdW-DF2's lattice (a = 3.811 Å), and is 8.4 Å thick, with its lowest 50% of atoms held. It has (111) terraces three atoms wide, between (100) steps. In rev-vdW-DF2's tests of this slab with Cl, CO and an adatom, a finer k-mesh than the energies' moved an energy of adsorption by up to 0.02 eV (1.3%), a wider cell (where the site was the same) by 0.006 eV (0.4%), and more held layers by 0.03 eV (1.7%), where the percentages are of those energies' mean size. The clean slab has no moment in rev-vdW-DF2, but r²SCAN+rVV10 has a magnetic state that is 2 meV an atom lower, which isn't used.", "method": "Plane-wave PAW DFT in our DFT code. rev-vdW-DF2 made the structures and vibrations, from starts that learned potentials proposed, and r²SCAN+rVV10, optB88-vdW and RPBE are single points on those structures. optB88-vdW is close kin to rev-vdW-DF2, so their agreement shows little, and RPBE has no dispersion, so it binds large fragments too weakly. A star marks what is adsorbed. Each fragment is alone in its cell on a clean face, where a film that grows is crowded and rough. Energies are electronic, with no zero-point energy unless they say so. The slab is Rh120, with its lowest 60 atoms held, in a cell of 1.78 nm² by 25 Å, with a dipole correction. Its k-mesh is 2×2 shifted for structures and 2×2 shifted for energies, which are extrapolated from a Gaussian smearing of 0.2 eV. Each energy had a search for lower electronic states. rev-vdW-DF2's also tested for a magnet, and the other methods have spin only where it found one. Wavenumbers are with the slab held still, so by the reduced mass the stretch of a bond to one of its atoms is too low, by up to about half where that atom is much the lighter. Reactants and products are each at their lowest found, and apart, from runs that aren't among those timed here. Atoms count as bonded within 1.22 times the sum of their covalent radii plus 0.1 Å, and hollows of different stacking aren't told apart.", "search": "The learned potential PET-MAD began 32 scans, and refined the lowest, which it also tried at 24 other places. Another learned potential climbed from 32 copies of the lowest tops. DFT tried 3 of the lowest paths, and a lower one may exist. Moves between sites and conformers are taken to be faster than the step. One calculator jumped between all these structures, which is the likely cause of any warning on its trajectory's energy.", "known_errors": ["Against 15 barriers of small molecules on Ru, Rh, Ir and NiAl, derived from measurements (three are those of functionals that match molecular beams, one of them RPBE), the mean absolute error was 0.41 eV (46% of the mean size) in rev-vdW-DF2, 0.50 (55%) in r²SCAN+rVV10, 0.35 (39%) in optB88-vdW and 0.16 (18%) in RPBE. On average rev-vdW-DF2 put the 7 from the gas 0.56 eV (77%) too low, the 5 splittings on the surface 0.29 eV (31%) too low and the 3 recombinations 0.28 eV (22%) too high. In rev-vdW-DF2, 29 differences between them of over 0.2 eV (0.87 on average) were 58% off, and 86% had the right sign. So rev-vdW-DF2 missed our pass mark (0.2 eV and 25%, with differences under 50% off and 85% right in sign). RPBE met it. Trends between faces are barely tested. No measured case had a halogen, a precursor or a large ligand, or was on Mo or a silicide.", "In all 26 whole reactions that were checked against tabulated enthalpies (of metal halides, carbonyls and RuO₄), all four methods put the way from the gaseous precursor to the film too far uphill, by a mean 1.6 to 1.9 eV a molecule (47% to 57% of the mean size). Their spread doesn't show this error, and how it's shared among the steps is unknown.", "A random 162 steps were searched again on PET-MAD alone, about three times as hard and from another seed. In rev-vdW-DF2 its top was over 0.1 eV lower (about 14% of a typical barrier) in 24, and that much higher in 11. Only 10 of the lower ones were converged saddles that lead to the products, and those were at most 0.5 eV lower.", "As a test of the program alone, VASP made r²SCAN+rVV10 single points on the same structures for 1099 steps of smaller fragments without spin. Its barriers differed from our DFT code's by a mean 0.004 eV (0.6% of their mean size), and by at most 0.03."], "outcome": "The top is a saddle that was converged on DFT's forces, with a negative curvature along its mode. DFT relaxations from its two sides gave the structures before and after it. Those could stop at 0.05 eV/Å, so either may be a shelf and no true minimum.", "top_above_the_reactants_eV": {"rev-vdW-DF2": 0.77, "r²SCAN+rVV10": 0.71, "optB88-vdW": 0.81, "RPBE": 1.07, "range": "0.36 eV, 43% of their mean size (0.10 eV without RPBE)"}, "reaction_energy_eV": {"rev-vdW-DF2": -0.02, "r²SCAN+rVV10": -0.29, "optB88-vdW": 0.15, "RPBE": 0.75, "range": "1.04 eV, 344% of their mean size (0.44 eV without RPBE)", "signs": "differ"}, "rates": {"about": "By transition-state theory, at kT/h over the highest in free energy of the top and the two sides, with no tunnelling, diffusion or count of equivalent paths. Where two fragments meet, a constant is per site, and is to be multiplied by both coverages. The adsorbate's atoms vibrate harmonically on a rigid slab, with imaginary modes and those under 50 cm⁻¹ raised to that, which understates the entropy of what is loosely bound.", "°C": [200, 300, 400], "forward": {"rev-vdW-DF2_zero_point_change_to_the_top_eV": -0.05, "rev-vdW-DF2_prefactor_over_the_top_at_300_°C_per_s": "6.4e+12", "log10_rate_constant_per_s": {"rev-vdW-DF2": [5.1, 6.5, 7.5], "r²SCAN+rVV10": [5.8, 7.1, 8.0], "optB88-vdW": [4.7, 6.1, 7.2], "RPBE": [1.9, 3.8, 5.2], "range": [3.9, 3.3, 2.8], "range_without_RPBE": [1.1, 1.0, 0.8]}}, "backward": {"rev-vdW-DF2_zero_point_change_to_the_top_eV": 0.0, "rev-vdW-DF2_prefactor_over_the_top_at_300_°C_per_s": "9.1e+13", "log10_rate_constant_per_s": {"rev-vdW-DF2": [5.5, 7.0, 8.1], "r²SCAN+rVV10": [3.2, 5.2, 6.5], "optB88-vdW": [6.8, 8.1, 9.0], "RPBE": [10.4, 11.1, 11.5], "range": [7.2, 5.9, 5.0], "range_without_RPBE": [3.6, 2.9, 2.5]}}}, "in_rev-vdW-DF2": {"apart": {"Rh(CF3C(O)CC(CF3)O)(CO)2*": "Rh to 5 Rh; C to 1 Rh (×2); O to 1 Rh; C to 2 Rh", "Rh(CO)2*": "Rh to 5 Rh; C to 2 Rh; C to 1 Rh", "CF3C(O)CC(CF3)O*": "O to 2 Rh (×2); C to 1 Rh (×2); C to 2 Rh"}, "along_the_path": {"before": {"eV_against_the_top_on_the_structures_mesh": -0.76, "parting_Rh1–O10_Å": 2.18, "bonded": "Rh to 5 Rh; C to 1 Rh (×2); O to 1 Rh; C to 2 Rh"}, "top": {"eV_against_the_top_on_the_structures_mesh": 0.0, "parting_Rh1–O10_Å": 2.93, "bonded": "Rh to 5 Rh; C to 1 Rh (×3); O to 2 Rh; C to 2 Rh; O to 1 Rh"}, "after": {"eV_against_the_top_on_the_structures_mesh": -0.01, "parting_Rh1–O10_Å": 3.31, "bonded": "Rh to 5 Rh; C to 1 Rh (×3); O to 2 Rh; C to 2 Rh; O to 1 Rh"}}, "at_the_top": {"bonds_to_the_slab_Å": {"Rh1–Rh(s)": [2.59, 2.64, 2.66, 2.69, 2.72], "C2–Rh(s)": [2.02], "C4–Rh(s)": [2.02], "O6–Rh(s)": [2.18, 2.26], "C7–Rh(s)": [2.14], "C8–Rh(s)": [2.02, 2.08], "O10–Rh(s)": [2.38]}, "own_bonds_Å": {"Rh1–C2": 2.01, "C2–O3": 1.18, "Rh1–C4": 1.98, "C4–O5": 1.18, "O6–C7": 1.37, "C7–C8": 1.44, "C8–C9": 1.43, "C9–O10": 1.26, "C9–C11": 1.55, "C11–F12": 1.35, "C11–F13": 1.35, "C11–F14": 1.35, "C7–C15": 1.52, "C15–F16": 1.36, "C15–F17": 1.35, "C15–F18": 1.35}, "bader_charge_e": -1.23, "bader_charges_e": {"Rh1": 0.28, "C2": 0.83, "O3": -1.07, "C4": 0.83, "O5": -1.06, "O6": -0.93, "C7": 0.54, "C8": -0.25, "C9": 0.9, "O10": -1.09, "C11": 1.77, "F12": -0.63, "F13": -0.61, "F14": -0.63, "C15": 1.77, "F16": -0.63, "F17": -0.61, "F18": -0.63}, "work_function_eV": {"clean": 5.14, "with_it": 5.82}, "d_band_centre_of_the_bonded_atoms_when_clean_eV": -1.77, "largest_move_of_a_slab_atom_Å": 0.18, "wavenumbers_cm-1": "46i 26 31 37 38 43 48 60 65 93 118 127 133 153 169 183 197 199 233 262 265 269 314 335 365 366 370 384 405 417 454 469 489 497 527 572 598 651 676 683 727 819 1014 1045 1076 1085 1107 1120 1165 1222 1383 1440 1803 1822", "structure_Å": "Rh1 0.00 0.00 0.83; C2 1.85 0.52 1.43; O3 2.40 0.70 2.46; C4 -1.24 1.30 1.65; O5 -1.27 2.04 2.57; O6 -3.01 -4.01 1.39; C7 -2.22 -2.98 1.84; C8 -0.86 -3.03 1.38; C9 0.49 -3.12 1.84; O10 1.48 -2.46 1.42; C11 0.81 -4.14 2.96; F12 -0.25 -4.90 3.29; F13 1.21 -3.48 4.07; F14 1.81 -4.96 2.58; C15 -2.70 -2.29 3.10; F16 -1.81 -1.37 3.52; F17 -2.86 -3.19 4.10; F18 -3.89 -1.68 2.91; Rh(s) 0.33 -1.42 -1.47; Rh(s) -0.23 1.26 -1.43; Rh(s) 2.22 0.38 -0.54; Rh(s) -2.45 0.84 0.10; Rh(s) -1.82 -1.80 0.10; Rh(s) -3.75 -3.59 -0.62; Rh(s) -1.28 -4.56 0.04; Rh(s) 2.69 -2.32 -0.63"}}, "notes": ["Whatever has over nine atoms other than H is in a wider cell than the rest. Each energy is taken against its own cell's clean slab."], "run_times": ["a search for a fragment's poses with the learned potential PET-MAD (138 atoms): 1,695 s on 16 vCPUs (AMD EPYC).", "a search for a step's saddles with the learned potential PET-MAD (138 atoms): 2,707 s on 16 vCPUs (AMD EPYC).", "rev-vdW-DF2 search for a saddle and its ends in our DFT code, with the learned potential PET-MAD choosing the steps, 2 runs (138 atoms): 1,437 to 25,415 s each on 16 vCPUs (AMD EPYC, Intel Xeon).", "rev-vdW-DF2 relaxation of a slab in our DFT code (120 atoms): 124 s on 16 vCPUs (AMD EPYC).", "rev-vdW-DF2 single point on a slab in our DFT code, with a search for lower electronic states, 3 runs (120 to 138 atoms): 351 to 1,443 s each on 16 vCPUs (Intel Xeon).", "r²SCAN+rVV10 single point on a slab in our DFT code, with a search for lower electronic states, 2 runs (120 to 138 atoms): 295 to 626 s each on 16 vCPUs (AMD EPYC, Intel Xeon).", "optB88-vdW single point on a slab in our DFT code, with a search for lower electronic states, 2 runs (120 to 138 atoms): 85 to 171 s each on 16 vCPUs (AMD EPYC).", "RPBE single point on a slab in our DFT code, with a search for lower electronic states, 2 runs (120 to 138 atoms): 99 to 174 s each on 16 vCPUs (Intel Xeon).", "searches for saddles and their ends with a learned potential, and not DFT (138 atoms): 31 s on one shared H100.", "rev-vdW-DF2 force constants of an adsorbate by finite differences in our DFT code, 3 runs (138 atoms): 2,424 to 7,462 s each on 16 vCPUs (Intel Xeon)."]}